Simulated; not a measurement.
{"formula": "Au2Al", "space_group": "Pnma", "property": "Seebeck coefficient against doping and temperature", "of": {"carriers": "holes"}, "method": {"name": "Boltzmann equation at a constant relaxation time, on r²SCAN's bands with spin–orbit coupling", "program": "The DFT code and BoltzTraP2 26.3.1", "known_error": "In our tests on six undoped semimetals at 300 K, it had the wrong sign in four, and missed the measured coefficients by 9 to 177 μV/K. In later tests with the DFT code on ScAs and WSi₂, whose bands overlap by over 1 eV, it had the right signs, and missed their small coefficients by up to 7 μV/K. Our only test on a doped crystal whose bands overlap by over 0.1 eV in r²SCAN was Cu₃SbSe₄, which is really a semiconductor, and there it missed measured coefficients by up to 340 μV/K."}, "notes": ["Each mass is that of one parabolic band with as many holes and the same conductivity or Seebeck coefficient. Those are of the holes alone, and count the undoped crystal's own among them.", "The values without an axis are for grains of all orientations side by side.", "While one sign of carrier conducts, the coefficient depends on how the relaxation time changes with energy, and not on its length. The second set of values has scattering in proportion to the density of states, which in doped crystals missed measurements by more, nearly always falling short, and sometimes had the wrong sign. Among undoped semimetals it had the measured sign in CoSi, NbP, NbAs, TaAs and ScAs, but on r²SCAN's bands not in Fe₂VAl.", "Doping only moves the Fermi level in the static crystal's bands, which is crude at 10²¹ per cm³. Phonon drag and polarons are left out, and whether the crystal can be so doped or so heated isn't calculated."], "caution": "Some of these results are doubtful; see the notes after them.", "structure": {"cell": {"a": 6.801, "b": 3.245, "c": 8.959}, "sites": [["Au", "4c", 0.0851, 0.25, 0.1153], ["Au", "4c", 0.1491, 0.25, 0.4231], ["Al", "4c", 0.1333, 0.25, 0.7222]], "relaxed_in": "r²SCAN", "starting_structure": "a calculated one from the Materials Project"}, "values": {"seebeck_coefficient_microvolt_per_K": null}, "ground_state": {"method": "r²SCAN", "program": "dft", "energy_above_hull_meV_per_atom": 5, "magnetic_order": "none"}, "notes_on_the_results": {"notes": ["The interpolation misses further points by about 22 meV, which is more than our check allows. So the figures are only a guide, and aren't counted as this crystal's values.", "The undoped crystal's own electrons and holes change the coefficient by 10 μV/K or more up to 10²¹ per cm³ at 300 K, up to 10²¹ at 600 K and up to 10²¹ at 900 K, and the second set's often at heavier doping and lower temperature too. Those values hang on the overlap, and on giving electrons and holes the same relaxation time. r²SCAN can close a real gap.", "The bands have an overlap of 1.82 eV, against an overlap of 1.96 eV without spin–orbit coupling. A narrow gap or an overlap can change much with the method, and these results with it.", "Within 0.3 eV of their top, the valence bands have maxima at a point near k = (0.47, 0.26, 0) (4 valleys), at a point near k = (0.4, 0.22, 0.08) (8 valleys, 0.05 eV lower), at a point near k = (0.5, 0.26, 0) (2 valleys, 0.05 eV lower) and at a point near k = (0.5, 0.27, 0.46) (2 valleys, shared by 2 bands, 0.08 eV lower). Here k is in the reciprocal axes of the conventional cell. Valleys with a barrier of under 15 meV between them count as one.", "BoltzTraP2 interpolated the bands from 781 k-points that symmetry leaves distinct, and misses further points in and around the overlap by about 22 meV.", "If the real crystal has a gap, even HSE06 may leave it too narrow or closed, since the structure was relaxed without one, which can move the bonds that set it.", "The undoped values hang on the overlap, and the coefficient above all on the assumption that electrons and holes have the same relaxation time. At 900 K the two sets disagree even in its sign, so the bands alone don't settle it.", "The highest power factor is sought among the dopings of 10¹⁷ to 10²¹ per cm³ that give the coefficient the carriers' own sign, and leave the Fermi level within 0.5 eV of the overlap. At 300, 600 and 900 K it is still rising at one of those limits. At 300, 600 and 900 K its coefficient is under 100 μV/K in size, so the carriers' own conduction of heat would leave a poor thermoelectric."]}, "run_times": {"this_property": ["r²SCAN+SOC single point with band energies, 7 runs (12 atoms, 264 k-points): from 27 s (bands at 46 k-points) to 46 s (bands at 131 k-points) on 16 vCPUs (AMD EPYC), summing to 4.6 min.", "BoltzTraP2, band interpolation and Boltzmann transport (12 atoms, 14 bands, 781 irreducible k-points): 20 s on 4 vCPUs (Intel Xeon).", "BoltzTraP2, band interpolation and search for valleys (12 atoms, 14 bands, 781 irreducible k-points): 16 s on 4 vCPUs (Intel Xeon).", "Together these used 75 vCPU-minutes."]}}